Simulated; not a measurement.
{"formula": "LiBa2AlO4", "space_group": "P2_1/m", "property": "relaxed structure and formation energy", "method": {"name": "r²SCAN", "program": "dft", "known_error": "On oxides and halides in our tests, it missed measured formation enthalpies by 0.07 eV per atom and volumes by 1% on average. Its competing phases and elements may have used any of our builds. Put on one zero, their energies agreed within 0.13 meV per atom in nine of ten, but about one magnetic run in fifty ended in another state."}, "notes": ["A learned potential took the relaxation's first steps, and DFT finished it. No distortion of lower symmetry was looked for, except any that an order of spins or orbitals brings, so the crystal may be unstable against one.", "The hull is built from a list of measured and predicted phases of these elements, in the same method. Most of those were relaxed by a learned potential and then loosely by DFT, which in a few left the potential's cell as it was.", "A label such as Ba1 counts that element's sites, in the structure's order.", "The formation energy is relative to bcc Li, bcc Ba, fcc Al and O₂ molecules.", "Our list of phases has no other structure of this formula, so none was compared.", "The gap in r²SCAN is typically 20 to 30% too narrow, by our tests."], "structure": {"cell": {"a": 6.193, "b": 5.782, "c": 7.284, "beta": 110.59}, "sites": [["Li", "2e", 0.152, 0.25, 0.3677], ["Ba", "2e", 0.6896, 0.25, 0.4133], ["Ba", "2e", 0.7691, 0.25, 0.9444], ["Al", "2e", 0.2066, 0.25, 0.7887], ["O", "2e", 0.3753, 0.25, 0.0416], ["O", "2e", 0.3752, 0.25, 0.6299], ["O", "4f", 0.0201, 0.0085, 0.732]], "relaxed_in": "r²SCAN", "before_relaxation": {"source": "a guess, made by putting other elements into another crystal's structure, and relaxing or resizing it with learned potentials", "space_group": "P2_1/m", "cell": {"a": 6.207, "b": 5.776, "c": 7.209, "beta": 110.05}, "sites": [["Li", "2e", 0.1533, 0.25, 0.3622], ["Ba", "2e", 0.6915, 0.25, 0.4146], ["Ba", "2e", 0.7668, 0.25, 0.9422], ["Al", "2e", 0.2059, 0.25, 0.7892], ["O", "2e", 0.3735, 0.25, 0.0438], ["O", "2e", 0.3737, 0.25, 0.6279], ["O", "4f", 0.0201, 0.0085, 0.7331]]}}, "values": {"formation_energy_eV_per_atom": -2.914, "energy_above_hull_meV_per_atom": 0, "cohesive_energy_eV_per_atom": 5.49, "band_gap_eV": 4.23, "gap_is_direct": false, "least_direct_gap_eV": 4.34, "density_g_per_cm3": 5.07, "volume_Å3_per_atom": 15.26, "magnetic_order": "none", "dimensions_of_bonding": 3, "is_polar": false, "nearest_neighbours_Å": {"Al–O": 1.77, "Li–O": 1.83, "Ba–O": 2.7}, "neighbours": {"Li": "3 O (2 at 1.83 and 1 at 1.92 Å) [LiO₃, with angles of 109 and 121°]", "Ba1 and Ba2": "8 O at 2.70 to 3.04 Å [more O from 3.57 Å]", "Al": "4 O (3 at 1.77 and 1 at 1.81 Å) [AlO₄ tetrahedron, angles 104 to 114°]", "O1": "1 Al at 1.77 Å and 4 Ba (1 at 2.72, 1 at 2.77 and 2 at 3.04 Å)", "O2 and O3": "1 Al at 1.77 to 1.81 Å, 1 Li at 1.83 to 1.92 Å and 4 Ba at 2.70 to 2.92 Å"}, "shortest_distances_of_other_pairs_Å": {"Li–Al": 2.96, "Li–Ba": 3.0, "Ba–Al": 3.26, "Ba–Ba": 3.62}, "lowest_mixture_of_other_formulas": [{"formula": "Ba4Al2O7", "space_group": "Cmce", "share_of_atoms": 0.812, "formation_energy_eV_per_atom": -3.105, "structure_is_from": "the Materials Project"}, {"formula": "Li2O", "space_group": "Fm-3m", "share_of_atoms": 0.188, "formation_energy_eV_per_atom": -1.982, "structure_is_from": "the Materials Project"}], "energy_above_that_mixture_meV_per_atom": -19}, "notes_on_the_results": {"notes": ["Through its 3 O, Li shares edges with 4 Ba, and corners with 4 Ba and 3 Al. Through its 8 O, Ba1 shares faces with 2 Ba, edges with 3 Li, 6 Ba and 3 Al, and corners with 1 Li, 6 Ba and 2 Al. Through its 8 O, Ba2 shares faces with 2 Ba, edges with 1 Li, 6 Ba and 4 Al, and corners with 3 Li and 6 Ba. Through its 4 O, Al shares edges with 7 Ba, and corners with 3 Li and 2 Ba.", "The relaxed crystal is itself among the listed phases, one built by analogy with a form of LiBa₂AlS₄.", "No moments survive from a start with parallel spins.", "The band gap is indirect, from Γ to the zone-boundary point k = (0.5, 0, 0). The least direct gap lies at the zone-boundary point k = (0.5, 0, 0). Here k is in the reciprocal axes of the conventional cell."]}, "run_times": {"relaxation_and_ground_state": ["The learned potential PET-MAD, first guess at the structure, which DFT may not use (16 atoms): 11 s on 4 vCPUs (Intel Xeon).", "r²SCAN single point (16 atoms, 36 k-points, spin-polarised): 15 s on 4 vCPUs (AMD EPYC).", "r²SCAN single point (16 atoms, 160 k-points): 8 s on 16 vCPUs (AMD EPYC).", "r²SCAN relaxation (16 atoms, 36 k-points, 7 steps): 8 s on 16 vCPUs (AMD EPYC).", "r²SCAN single point with band energies (16 atoms, 36 k-points, bands at 106 k-points): 10 s on 16 vCPUs (AMD EPYC).", "r²SCAN single point with band energies, 2 runs (16 atoms, 36 k-points): 11 s (bands at 28 k-points) and 12 s (bands at 22 k-points) on 4 vCPUs.", "Together these used 10 vCPU-minutes."]}}